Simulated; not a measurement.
{"formula": "BaMgSi", "space_group": "Pnma", "property": "band gap under pressure", "method": {"name": "r²SCAN, from cells of slightly less and more volume with the shape and atoms relaxed, at 0 K", "program": "our DFT code", "known_error": "In our tests of r²SCAN on nine mostly stiff crystals without moments, the gap's dE/d ln V was on average 1.0 eV from the measured one and its dE/dP 7 meV per GPa, though a soft crystal's error per GPa can be many times that."}, "caution": "Some of these results are doubtful; see the notes after them.", "values": {"gap_slope_with_pressure_meV_per_GPa": null, "gap_slope_with_log_volume_eV": null, "least_direct_gap_slope_with_log_volume_eV": -0.96, "hydrostatic_bulk_modulus_GPa": 29.4}, "structure": {"cell": {"a": 8.227, "b": 4.787, "c": 8.505}, "sites": [["Ba", "4c", 0.0125, 0.25, 0.18], ["Mg", "4c", 0.1411, 0.25, 0.5672], ["Si", "4c", 0.2989, 0.25, 0.8928]], "relaxed_in": "r²SCAN", "starting_structure": "a calculated one from the Open Quantum Materials Database"}, "ground_state": {"method": "r²SCAN", "program": "our DFT code", "energy_above_hull_meV_per_atom": 53, "band_gap_eV": 0.28, "magnetic_order": "none"}, "repeats": [{"of": "a calculation under pressure", "report": ["Where the record gives no value, any figure that this repeat has for it isn't a value either.", "This is VASP's calculation of the response to pressure, in r²SCAN, after the crystal was relaxed again.", "Under pressure: with 1% less and more volume (steps of 0.01 in ln V), and the shape and atoms relaxed, the pressure changes by +0.31 and −0.28 GPa, which is a bulk modulus of 29.5 GPa.", "The r²SCAN gap changes by −3 meV when squeezed and by −8 meV when stretched. Those make no single slope. The squeezed side alone gives a dE/d ln V of 0.32 eV and the stretched side −0.79, and neither counts as a result.", "The least direct gap changes by +5 meV when squeezed and by −13 meV when stretched. Those make no single slope. The squeezed side alone gives a dE/d ln V of −0.53 eV and the stretched side −1.29, and neither counts as a result.", "To allow for noise, this repeat takes a kink 1.5 times as large as a first run would. It may leave a strained cell's shape less fully relaxed, and doesn't refine its search for the band edges."], "run_times": {"this_calculation": ["The learned potential PET-OMat, finite-difference Hessian to precondition DFT's relaxation, 4 runs (12 atoms): 10 to 11 s each on 4 vCPUs (AMD EPYC), summing to 41 s."]}}], "notes_on_the_results": {"notes": ["With 1% less and more volume (steps of 0.01 in ln V), and the shape and atoms relaxed, the pressure changes by +0.31 and −0.28 GPa, which is a bulk modulus of 29.4 GPa. Each 1% of volume changes a by 0.07%, b by −0.04% and c by 0.97%.", "The r²SCAN gap changes by 0 meV when squeezed and by −8 meV when stretched. Those make no single slope. The squeezed side alone gives a dE/d ln V of 0.04 eV and the stretched side −0.76, and neither counts as a result.", "The least direct gap changes by +8 meV when squeezed and by −11 meV when stretched, so its dE/d ln V is −0.96 eV and its dE/dP is 32.8 meV per GPa.", "A slope of under 1 eV in the volume is within the method's error, so even its sign is unsure.", "The remaining notes are on the crystal's structure and ground state.", "The crystal lies 53 meV per atom above another structure of this formula, a measured one (COD 9008329) in space group P4/nmm.", "In r²SCAN, a gap as narrow as this crystal's is often half the real one, or less."]}, "run_times": {"this_property": ["Our DFT code, r²SCAN relaxation in a fixed cell, 8 runs (12 atoms, 128 k-points): from 6 s (2 steps) to 16 s (4 steps) on 16 vCPUs (AMD EPYC), summing to 84 s.", "Our DFT code, r²SCAN single point with band energies, 3 runs (12 atoms, 72 k-points, bands at 103 k-points): 10 to 12 s each on 16 vCPUs (AMD EPYC), summing to 33 s.", "Together these used 31 vCPU-minutes."]}}